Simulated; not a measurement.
{"formula": "Zr5Sb3S", "space_group": "P6_3/mcm", "property": "surface energy and work function", "of": {"face": "(1 1 -2 2)", "termination": "Sb, with 2 Zr at 0.11 Å beneath it as cut"}, "method": {"name": "r²SCAN on a slab", "program": "dft", "known_error": "In our r²SCAN tests, work functions were 0.2 eV too low on average and up to 0.7 (37 faces of 16 crystals), and five elements' mean surface energies within 21% of measurement; compounds' are untested."}, "notes": ["The surface stress is rough: in our test on one face of a metal, it went from 0.8 to 1.9 N/m with the mesh and the thickness.", "The cut breaks 20.9 Zr–Zr (3.04 to 3.71 Å), 19.6 Zr–Sb (2.95 to 3.29 Å) and 3.9 Zr–S (2.61 Å) bonds per nm², for the two new faces together.", "The slab is bare and stoichiometric. A learned potential (PET-OMat) chose its cut and starting positions, from which r²SCAN relaxed it. A reconstruction may have been missed, and no other thickness was tried.", "The values leave out spin–orbit coupling."], "values": {"surface_energy_J_per_m2": 1.04, "work_function_eV": 3.78, "tensile_surface_stress_averaged_over_directions_N_per_m": 1.5, "outer_atoms_move_out_from_slab_middle_A": {"Sb": -0.09}}, "structure": {"cell": {"a": 8.463, "c": 6.089}, "sites": [["Zr", "4d", "1/3", "2/3", 0], ["Zr", "6g", 0.2507, 0, 0.25], ["Sb", "6g", 0.6022, 0, 0.25], ["S", "2b", 0, 0, 0]], "relaxed_in": "r²SCAN", "starting_structure": "a calculated one from the Materials Project", "slab": {"atoms": 90, "thickness_A": 12.4, "surface_cell": {"a": 10.43, "b": 14.66, "gamma": 90.0}}}, "ground_state": {"method": "r²SCAN", "program": "dft", "energy_above_hull_meV_per_atom": 0, "magnetic_order": "none"}, "run_times": {"this_property": ["The learned potential PET-OMat, first guess at the structure, which DFT may not use (18 atoms): 10 s on 4 vCPUs (Intel Xeon).", "The learned potential PET-OMat, screening and relaxations of candidate slabs, 3 runs (at most 112 atoms): from 75 s (1 face) to 4.6 min (12 faces) on 16 vCPUs (AMD EPYC), summing to 7.1 min.", "r²SCAN relaxation in a fixed cell, 3 runs (cell with vacuum): from 24 s (36 atoms, 30 k-points, 4 steps) to 4.9 min (90 atoms, 12 k-points, 6 steps) on 16 vCPUs (AMD EPYC), summing to 7.2 min.", "r²SCAN relaxation in a fixed cell (36 atoms, 25 k-points, cell with vacuum, 5 steps): 99 s on 4 vCPUs (Intel Xeon 6975P-C).", "r²SCAN single point, 5 runs: from 34 s (18 atoms, 567 k-points) to 2.7 min (90 atoms, 24 k-points, cell with vacuum) on 16 vCPUs, summing to 5.8 min.", "r²SCAN single point (18 atoms, 648 k-points): 7 s on one H100 GPU.", "r²SCAN single point, 2 runs: 32 s (18 atoms, 539 k-points) and 72 s (36 atoms, 49 k-points, cell with vacuum) on 4 vCPUs (AMD EPYC 9R45).", "Together these used 5.6 vCPU-hours and 7 s of an H100.", "These runs were for 4 cuts of its faces together."]}}